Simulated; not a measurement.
{"formula": "Al2SiO5", "space_group": "P-1", "property": "surface energy and band edges", "of": {"face": "(0 1 0)", "termination": "Al2O4, with AlSi2O4 at 1.18 Å beneath it as cut"}, "method": {"name": "r²SCAN on a slab, with HSE06 for the band edges that are marked so", "program": "dft", "known_error": "In our tests on ten faces, ionisation energies were on average 0.4 eV off in HSE06 and 0.8 in r²SCAN, and up to 1.1 and 1.7 too low (MgO), and seven faces' affinities 0.3 and 0.4 eV off on average, and up to 0.9 and 1.2; the surface energy is untested."}, "notes": ["The band edges are the crystal's own, and leave out the face's states in the gap.", "The cut breaks 18.3 Al–O (1.93 to 1.99 Å) bonds per nm², for the two new faces together.", "The slab is bare and stoichiometric. A learned potential (PET-OMat) chose its cut and starting positions, from which r²SCAN relaxed it, with its middle held. A reconstruction may have been missed.", "The remaining notes are on the crystal's structure and ground state.", "The gap in r²SCAN is typically 20 to 30% too narrow, by our tests."], "caution": "Some of these results are doubtful; see the notes after them.", "structure": {"cell": {"a": 5.572, "b": 7.126, "c": 7.851, "alpha": 74, "beta": 89.97, "gamma": 78.88}, "sites": [["Al", "2i", 0.042, 0.3246, 0.296], ["Al", "2i", 0.1405, 0.9004, 0.3864], ["Al", "2i", 0.3357, 0.1115, 0.083], ["Al", "2i", 0.4504, 0.7028, 0.6988], ["Si", "2i", 0.2065, 0.7037, 0.065], ["Si", "2i", 0.3106, 0.2912, 0.6684], ["O", "2i", 0.0344, 0.2911, 0.0533], ["O", "2i", 0.0711, 0.2823, 0.5547], ["O", "2i", 0.1392, 0.8785, 0.6307], ["O", "2i", 0.1669, 0.8914, 0.1524], ["O", "2i", 0.2558, 0.4983, 0.2309], ["O", "2i", 0.2555, 0.501, 0.7249], ["O", "2i", 0.3192, 0.1224, 0.3151], ["O", "2i", 0.3711, 0.1094, 0.8532], ["O", "2i", 0.4353, 0.7167, 0.9354], ["O", "2i", 0.4549, 0.7249, 0.4546]], "relaxed_in": "r²SCAN", "starting_structure": "a measured one from the Crystallography Open Database", "slab": {"atoms": 96, "thickness_A": 20.1, "surface_cell": {"a": 5.57, "b": 7.85, "gamma": 90.0}}}, "values": {"surface_energy_J_per_m2": 1.27, "ionisation_energy_eV": 7.47, "electron_affinity_eV": 0.84, "ionisation_energy_hse06_eV": 8.29, "electron_affinity_hse06_eV": 0.59, "gap_at_face_eV": 5.82, "empty_surface_states_below_conduction_bottom_eV": 0.8, "tensile_surface_stress_averaged_over_directions_N_per_m": -2.6, "outer_atoms_move_out_from_slab_middle_A": {"O": -0.01, "Al": -0.36}}, "ground_state": {"method": "r²SCAN", "program": "dft", "energy_above_hull_meV_per_atom": 0, "magnetic_order": "none"}, "notes_on_the_results": {"notes": ["The gap is wider than any in our tests, so the band edges may be off by more than in those."]}, "run_times": {"this_property": ["The learned potential PET-OMat, first guess at the structure, which DFT may not use (32 atoms): 16 s on 4 vCPUs (AMD EPYC).", "The learned potential PET-OMat, screening and relaxations of candidate slabs, 3 runs (at most 128 atoms): from 2.3 min (1 face) to 18 min (14 faces) on 16 vCPUs, summing to 25 min.", "r²SCAN relaxation in a fixed cell, 6 runs (9 k-points, cell with vacuum): from 46 s (64 atoms, 5 steps) to 8.7 min (96 atoms, 7 steps) on 16 vCPUs, summing to 16 min.", "r²SCAN single point, 12 runs: from 4 s (32 atoms, 48 k-points) to 58 s (96 atoms, 12 k-points, cell with vacuum) on 16 vCPUs, summing to 3.8 min.", "r²SCAN single point with band energies, 4 runs: from 4 s (32 atoms, 36 k-points, bands at 1 k-point) to 1.7 min (96 atoms, 12 k-points, bands at 29 k-points, cell with vacuum) on 16 vCPUs (AMD EPYC), summing to 4.3 min.", "r²SCAN single point with band energies (32 atoms, 24 k-points, bands at 1 k-point): 12 s on 4 vCPUs (AMD EPYC).", "HSE06 single point with band energies (32 atoms, 24 k-points, bands at 1 k-point): 61 s on 16 vCPUs (AMD EPYC).", "HSE06 single point, 3 runs (64 atoms, cell with vacuum): from 4.0 min (6 k-points) to 11 min (4 k-points) on 16 vCPUs, summing to 19 min.", "Together these used 19 vCPU-hours.", "These runs were for 3 cuts of its faces together."]}}